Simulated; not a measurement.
{"material": "amorphous SiO₂/largely crystalline HfO₂ with an oxide layer of 50% Mg and 50% Po, at 10.9×10¹⁴ cations/cm²", "family": "thinner and thicker dipole layers between amorphous silica and largely crystalline hafnia", "design": {"dopant": "Mg", "codopant": "Po", "share": 50, "cations": 12}, "added_cations_1e14_per_cm2": {"Mg": 5.44, "Po": 5.44}, "method": "Learned potentials made this structure. NEP89 quenched the two films, and PET-MAD relaxed them, and then, with every mass set to 25 u, melted the middle of the stack at 5000 K, held it at 3200 K for 4.5 ps, cooled it to 1400 K in 9 ps and then to 100 K, and relaxed it. r²SCAN at 500 eV (PAW, Γ point, dipole correction) then relaxed it for up to 12 steps, towards 0.12 eV/Å. Atoms tagged 0 stayed where the potentials put them, and those tagged 2 moved as one body. The undoped stacks' and crystalline oxides' values were calculated beforehand in the DFT code, with the same PAW files. A threshold shift is the vacuum step of a blank, which is the same stack with a layer of HfO₂, less this stack's. The blank's layer has as many cations as this one. What HSE06 adds to the blank is taken from a blank with eight. No cell was tested for whether bonds still join the silica to the hafnia.", "check_against_measurements": "At this dose the method failed its check. With La, Al and Y, mean shifts from the blank were 0.37 V off, where predicting no shift gives 0.29, though the three came out in the measured order. From the stack with no layer, which wasn't the check's zero, they were 0.20 V off. The measured values were interpolated or scaled from other doses, and the other elements and quantities are unchecked at this one. Measured with Mg alone, in other stacks: −0.2 V (Ritzenthaler et al., ICICDT 2015) and −0.5 V (Sato et al., VLSI Symposium 2008), both at unknown doses. No measured shift was compared for Po.", "limits": "There is no silicon channel, gate metal or fixed charge, and the layer was put at the interface by hand. The potentials have no explicit long-range electrostatics. PET-MAD's energies favour large dipoles more than r²SCAN's do, so it probably exaggerates differences between layers. The slab's free faces can set its gap. The melt's height is fixed by an assumed volume for each oxide, which the added thickness mostly repeats.", "note": "This is one small glass. Its step scatters from glass to glass by 0.6 to 1.2 V, depending on the layer, so only the mean of many is a prediction. A state's shares are as the DFT code divides it among the atoms, and another division would give other shares.", "zero_of_the_shifts": "The blank only adds HfO₂ to HfO₂, which should shift nothing, yet its vacuum step lies 0.41 ± 0.05 V from that of the stack with no layer, for an unknown cause. So the zero of these shifts is unsure by about that much, and those from the blank were mostly more negative than the measured ones.", "threshold_shift_of_all_cells_V": {"mean": -0.661, "standard_error": 0.072, "cells": 127, "mean_from_the_stack_with_no_layer": -0.252}, "r2SCAN": {"vacuum_step_hafnia_less_silica_eV": -0.128, "slab_gap_eV": 3.026, "highest_filled_state_shares": {"O": 0.9, "Si": 0.0, "Hf": 0.04, "Po": 0.05, "Mg": 0.0}, "lowest_empty_state_shares": {"O": 0.47, "Si": 0.03, "Hf": 0.01, "Po": 0.48, "Mg": 0.01}, "threshold_shift_V": -1.711, "largest_force_left_eV_per_angstrom": 0.069, "dopants": {"Mg": {"effective_coordination_number": 4.19, "oxygen_bond_angstrom": 1.982, "share_of_its_oxygens_on_Si": 0.15, "share_of_its_oxygens_on_Hf": 0.7}, "Po": {"effective_coordination_number": 3.76, "oxygen_bond_angstrom": 2.082, "share_of_its_oxygens_on_Si": 0.29, "share_of_its_oxygens_on_Hf": 0.58}}, "Si_O_Si_bridges": 43, "oxygens_on_one_Si": 10, "O_O_bonds": 0}, "structure_from_the_learned_potentials": {"cell_angstrom": [10.5, 10.5, 30.0], "elements": "O O O O O Si Si O O O O O O O Si O O Si O O O Si Si Si Si O O Si O O O Si O Si O O O O O O O Si O O O Si O Si O O Si Si O O Si O Si O O Si Si O O O Si O Si O O Si O Si O O O O Hf Hf O Hf Hf O O O O O O O O Hf O O Hf Hf O Hf O Hf Hf O O O Hf O Hf Hf O Hf O Hf O O O O Hf O Hf Hf O Hf O Hf O Hf O O O O O O O O O O O O O O O Hf Hf Hf O O O O Po O Mg Mg Po O O Po O O O O Po Po O Mg Po Mg O O Mg O O O O Mg O O", "tags": "000100001100000111100001011101001111100100100110101111101101001110011110211212212211111222212122211111211222112122121222111211122212112221212112111111111111111111111111111111", "positions_angstrom": [[8.595, 2.858, 5.241], [7.49, 2.323, 7.552], [4.572, 2.184, 7.836], [2.207, 9.09, 10.433], [8.938, 7.068, 8.493], [7.246, 3.088, 6.143], [4.482, 1.883, 6.247], [7.182, 4.684, 6.425], [8.08, 3.231, 11.93], [4.21, 0.258, 9.652], [0.291, 10.341, 7.906], [3.583, 8.041, 5.79], [9.866, 8.601, 6.2], [5.073, 6.066, 6.354], [10.054, 2.414, 5.844], [1.921, 1.581, 15.299], [10.285, 4.453, 11.411], [4.092, 2.93, 9.258], [2.706, 2.366, 9.965], [5.875, 2.416, 5.563], [7.478, 7.368, 6.391], [3.532, 6.531, 6.394], [8.811, 2.454, 8.474], [6.018, 8.716, 11.04], [6.568, 6.095, 6.928], [8.757, 3.753, 9.389], [1.17, 0.843, 11.367], [2.564, 4.248, 13.368], [2.935, 6.519, 7.914], [3.769, 4.547, 9.394], [10.207, 0.818, 5.506], [3.209, 9.513, 6.377], [2.045, 5.511, 12.448], [0.926, 9.752, 11.166], [6.978, 4.718, 14.101], [3.813, 1.081, 12.033], [8.97, 1.141, 9.397], [2.65, 5.409, 5.58], [6.499, 6.269, 8.549], [5.299, 2.444, 10.312], [4.184, 0.282, 6.002], [2.167, 3.931, 6.121], [1.332, 5.858, 9.926], [8.343, 9.506, 8.018], [10.048, 2.59, 7.454], [7.702, 6.77, 9.533], [1.962, 4.351, 14.84], [9.527, 10.202, 8.916], [7.99, 5.713, 10.747], [0.786, 3.398, 5.418], [0.782, 5.715, 11.47], [2.444, 1.832, 11.469], [10.09, 9.498, 10.271], [4.689, 8.335, 10.136], [0.449, 2.309, 15.489], [2.064, 4.099, 7.755], [3.535, 9.309, 9.526], [6.144, 10.364, 11.277], [1.741, 9.798, 5.782], [8.758, 4.266, 10.915], [8.673, 8.107, 7.224], [3.147, 9.31, 7.98], [10.418, 6.965, 12.0], [8.846, 8.62, 13.469], [10.341, 7.992, 13.281], [3.262, 2.797, 5.716], [2.335, 5.307, 8.826], [7.298, 8.172, 10.216], [9.801, 1.131, 15.449], [4.993, 0.94, 10.886], [0.76, 9.232, 12.698], [0.245, 10.005, 6.316], [3.835, 2.741, 24.692], [4.933, 2.835, 21.102], [4.88, 6.202, 20.994], [1.393, 2.74, 24.752], [8.999, 0.818, 20.585], [2.542, 4.49, 24.327], [9.043, 7.99, 22.738], [9.01, 8.21, 20.666], [10.454, 6.239, 23.228], [9.083, 9.745, 24.688], [2.37, 7.637, 18.688], [2.4, 2.767, 20.886], [8.161, 10.256, 18.95], [7.781, 4.338, 17.271], [5.468, 1.028, 19.225], [9.083, 2.744, 24.691], [6.641, 2.742, 24.745], [2.542, 0.99, 24.326], [6.322, 0.992, 22.927], [7.411, 7.769, 19.645], [7.788, 4.492, 24.319], [3.606, 4.45, 20.619], [1.393, 9.738, 24.751], [10.456, 2.742, 23.222], [9.045, 0.998, 22.734], [6.623, 5.393, 16.09], [3.778, 1.117, 20.475], [4.864, 8.255, 19.095], [3.142, 5.881, 16.664], [2.895, 9.183, 16.631], [2.542, 7.989, 24.328], [10.22, 1.146, 18.833], [1.054, 2.662, 19.347], [5.204, 6.242, 23.218], [6.318, 4.492, 22.928], [7.789, 7.991, 24.32], [7.647, 9.824, 21.24], [6.521, 2.98, 18.719], [3.795, 0.992, 22.74], [9.882, 6.226, 20.959], [6.642, 6.242, 24.744], [3.835, 9.744, 24.698], [6.333, 9.618, 19.684], [3.794, 7.996, 22.741], [3.534, 7.976, 20.599], [7.792, 0.992, 24.318], [1.07, 0.991, 22.936], [10.458, 9.74, 23.221], [2.298, 6.218, 20.771], [8.803, 4.279, 20.658], [2.568, 9.759, 20.429], [5.204, 2.742, 23.219], [7.322, 1.778, 17.262], [2.157, 4.452, 18.913], [7.734, 9.612, 16.207], [1.068, 4.492, 22.941], [1.395, 6.239, 24.759], [3.838, 6.242, 24.695], [10.261, 9.804, 21.14], [6.643, 9.743, 24.746], [10.36, 9.42, 16.966], [4.931, 9.752, 21.162], [9.04, 4.498, 22.736], [3.791, 4.496, 22.738], [9.083, 6.241, 24.699], [7.829, 2.454, 20.153], [1.07, 7.986, 22.939], [8.862, 0.416, 17.18], [5.204, 9.743, 23.222], [0.857, 6.185, 19.292], [5.403, 6.701, 14.655], [6.32, 7.993, 22.929], [10.226, 3.194, 14.262], [4.176, 4.257, 13.42], [8.955, 1.822, 13.271], [5.37, 3.658, 16.296], [6.156, 1.93, 15.655], [9.749, 7.676, 16.365], [5.666, 5.624, 12.939], [5.692, 6.46, 17.399], [8.027, 6.969, 15.628], [3.011, 10.354, 14.962], [4.664, 4.064, 18.792], [10.211, 2.639, 21.077], [0.196, 6.143, 17.199], [10.145, 4.381, 19.177], [7.093, 8.493, 14.623], [1.394, 9.545, 18.443], [5.973, 7.991, 12.458], [1.458, 6.048, 15.657], [3.409, 3.926, 17.048], [4.01, 7.5, 17.418], [0.412, 7.395, 14.656], [4.732, 0.624, 15.407], [6.097, 6.392, 19.332], [2.568, 1.431, 18.782], [10.478, 8.066, 19.244], [7.146, 4.785, 19.774], [0.483, 3.062, 16.915], [9.676, 4.466, 17.273], [2.065, 2.934, 12.555], [7.225, 1.603, 14.105]]}, "structure_after_r2SCAN": {"cell_angstrom": [10.5, 10.5, 30.0], "elements": "O O O O O Si Si O O O O O O O Si O O Si O O O Si Si Si Si O O Si O O O Si O Si O O O O O O O Si O O O Si O Si O O Si Si O O Si O Si O O Si Si O O O Si O Si O O Si O Si O O O O Hf Hf O Hf Hf O O O O O O O O Hf O O Hf Hf O Hf O Hf Hf O O O Hf O Hf Hf O Hf O Hf O O O O Hf O Hf Hf O Hf O Hf O Hf O O O O O O O O O O O O O O O Hf Hf Hf O O O O Po O Mg Mg Po O O Po O O O O Po Po O Mg Po Mg O O Mg O O O O Mg O O", "tags": "000100001100000111100001011101001111100100100110101111101101001110011110211212212211111222212122211111211222112122121222111211122212112221212112111111111111111111111111111111", "positions_angstrom": [[8.595, 2.858, 5.241], [7.49, 2.323, 7.552], [4.572, 2.184, 7.836], [2.163, 9.006, 10.444], [8.938, 7.068, 8.493], [7.246, 3.088, 6.143], [4.482, 1.883, 6.247], [7.182, 4.684, 6.425], [7.956, 3.266, 11.869], [4.101, 0.245, 9.707], [0.291, 10.341, 7.906], [3.583, 8.041, 5.79], [9.866, 8.601, 6.2], [5.073, 6.066, 6.354], [10.054, 2.414, 5.844], [1.613, 1.57, 15.271], [10.216, 4.461, 11.392], [4.068, 2.923, 9.26], [2.663, 2.389, 9.948], [5.875, 2.416, 5.563], [7.478, 7.368, 6.391], [3.532, 6.531, 6.394], [8.811, 2.454, 8.474], [5.967, 8.684, 10.999], [6.568, 6.095, 6.928], [8.732, 3.769, 9.363], [1.137, 0.791, 11.29], [2.43, 4.205, 13.326], [2.935, 6.519, 7.914], [3.765, 4.547, 9.4], [10.207, 0.818, 5.506], [3.209, 9.513, 6.377], [1.97, 5.503, 12.415], [0.881, 9.703, 11.151], [6.84, 4.743, 14.051], [3.726, 1.111, 12.052], [8.98, 1.144, 9.4], [2.65, 5.409, 5.58], [6.499, 6.269, 8.549], [5.252, 2.411, 10.323], [4.184, 0.282, 6.002], [2.167, 3.931, 6.121], [1.299, 5.846, 9.9], [8.343, 9.506, 8.018], [10.048, 2.59, 7.454], [7.692, 6.797, 9.526], [1.794, 4.323, 14.779], [9.527, 10.202, 8.916], [7.95, 5.74, 10.732], [0.786, 3.398, 5.418], [0.714, 5.719, 11.434], [2.362, 1.83, 11.439], [10.053, 9.452, 10.248], [4.66, 8.31, 10.071], [0.152, 2.314, 15.466], [2.064, 4.099, 7.755], [3.482, 9.28, 9.532], [6.044, 10.326, 11.309], [1.741, 9.798, 5.782], [8.692, 4.286, 10.888], [8.673, 8.107, 7.224], [3.147, 9.31, 7.98], [10.345, 6.977, 11.935], [8.679, 8.598, 13.393], [10.182, 7.992, 13.225], [3.262, 2.797, 5.716], [2.335, 5.307, 8.826], [7.274, 8.213, 10.17], [9.484, 1.158, 15.396], [4.911, 0.925, 10.924], [0.647, 9.224, 12.684], [0.245, 10.005, 6.316], [3.416, 2.744, 24.62], [4.54, 2.837, 21.012], [4.473, 6.205, 20.897], [0.974, 2.744, 24.681], [8.613, 0.809, 20.527], [2.123, 4.493, 24.255], [8.623, 7.993, 22.666], [8.615, 8.194, 20.592], [10.035, 6.242, 23.156], [8.664, 9.748, 24.616], [1.992, 7.652, 18.651], [2.011, 2.758, 20.817], [7.787, 10.23, 18.864], [7.452, 4.352, 17.222], [5.084, 1.037, 19.152], [8.663, 2.747, 24.619], [6.222, 2.745, 24.673], [2.122, 0.993, 24.254], [5.903, 0.996, 22.855], [7.009, 7.769, 19.588], [7.369, 4.495, 24.248], [3.224, 4.451, 20.561], [0.974, 9.741, 24.679], [10.037, 2.745, 23.15], [8.626, 1.001, 22.663], [6.302, 5.395, 16.05], [3.394, 1.109, 20.414], [4.481, 8.257, 19.038], [2.841, 5.877, 16.629], [2.587, 9.238, 16.607], [2.122, 7.992, 24.256], [9.875, 1.114, 18.764], [0.677, 2.668, 19.294], [4.785, 6.245, 23.146], [5.899, 4.496, 22.856], [7.37, 7.994, 24.248], [7.252, 9.836, 21.16], [6.152, 2.962, 18.681], [3.375, 0.996, 22.669], [9.483, 6.22, 20.882], [6.223, 6.246, 24.672], [3.416, 9.748, 24.626], [5.947, 9.617, 19.62], [3.374, 7.999, 22.669], [3.141, 7.96, 20.537], [7.372, 0.996, 24.246], [0.651, 0.994, 22.865], [10.038, 9.743, 23.15], [1.889, 6.213, 20.732], [8.43, 4.286, 20.592], [2.145, 9.757, 20.361], [4.785, 2.745, 23.147], [6.984, 1.795, 17.212], [1.81, 4.445, 18.849], [7.314, 9.725, 16.019], [0.649, 4.496, 22.869], [0.976, 6.242, 24.687], [3.418, 6.245, 24.623], [9.876, 9.795, 21.035], [6.224, 9.746, 24.674], [9.99, 9.442, 16.89], [4.522, 9.767, 21.076], [8.62, 4.501, 22.664], [3.372, 4.499, 22.666], [8.664, 6.244, 24.628], [7.466, 2.45, 20.075], [0.651, 7.989, 22.867], [8.509, 0.392, 17.123], [4.784, 9.746, 23.15], [0.495, 6.189, 19.238], [5.127, 6.662, 14.532], [5.901, 7.996, 22.857], [9.951, 3.238, 14.248], [4.041, 4.151, 13.335], [8.694, 1.879, 13.274], [5.028, 3.69, 16.205], [5.846, 1.941, 15.591], [9.53, 7.66, 16.324], [5.494, 5.552, 12.884], [5.368, 6.509, 17.307], [7.779, 6.983, 15.62], [2.702, 10.364, 14.954], [4.32, 4.094, 18.721], [9.822, 2.634, 20.995], [-0.083, 6.103, 17.113], [9.781, 4.38, 19.108], [6.902, 8.44, 14.534], [0.997, 9.587, 18.477], [5.9, 7.872, 12.358], [1.184, 5.993, 15.591], [3.092, 3.943, 17.016], [3.645, 7.531, 17.379], [0.212, 7.385, 14.609], [4.409, 0.639, 15.357], [5.721, 6.382, 19.263], [2.174, 1.39, 18.716], [10.06, 8.039, 19.138], [6.77, 4.78, 19.72], [0.191, 3.079, 16.883], [9.343, 4.467, 17.207], [1.882, 2.907, 12.511], [6.934, 1.721, 14.009]]}, "run_times": ["melt and quench of 2 cells with the learned potential PET-MAD, 64 runs (174 atoms): 2,159 to 5,844 s each on 4 vCPUs (AMD EPYC, Intel Xeon).", "r²SCAN relaxation, 128 runs (174 atoms): 508 to 2,954 s each on 16 vCPUs (AMD EPYC, Intel Xeon).", "HSE06 single point, 4 runs (174 atoms): 959 to 1,443 s each on 16 vCPUs (AMD EPYC)."]}